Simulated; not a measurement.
{"formula": "MgZn2", "space_group": "P6_3/mmc", "property": "relaxed structure and formation energy", "method": {"name": "r²SCAN", "program": "dft", "known_error": "On alloys and other crystals with few anions or none in our tests, it missed measured formation enthalpies by 0.05 eV per atom and volumes by 1.5% on average."}, "notes": ["A learned potential took the relaxation's first steps, and DFT finished it. No distortion of lower symmetry was looked for, except any that an order of spins or orbitals brings, so the crystal may be unstable against one.", "The hull is built from a list of measured and predicted phases of these elements, in the same method. Most of those were relaxed by a learned potential and then loosely by DFT, which in a few left the potential's cell as it was.", "The states at the Fermi level are averaged over about 0.1 eV.", "A label such as Zn1 counts that element's sites, in the structure's order.", "The formation energy is relative to hcp Mg and hcp Zn."], "values": {"formation_energy_eV_per_atom": -0.165, "energy_above_hull_meV_per_atom": 0, "cohesive_energy_eV_per_atom": 1.72, "band_gap_eV": 0.0, "states_at_fermi_level_per_eV_per_atom": 0.21, "unenhanced_sommerfeld_coefficient_mJ_per_K2_per_mol_of_atoms": 0.51, "density_g_per_cm3": 5.36, "volume_Å3_per_atom": 16.01, "magnetic_order": "none", "dimensions_of_bonding": 3, "is_polar": false, "nearest_neighbours_Å": {"Zn–Zn": 2.52, "Mg–Zn": 3.01}, "neighbours": {"Mg": "12 Zn at 3.01 Å and 4 Mg (3 at 3.14 and 1 at 3.16 Å)", "Zn1": "6 Zn at 2.59 Å and 6 Mg at 3.01 Å [icosahedron]", "Zn2": "6 Zn (2 at 2.52, 2 at 2.59 and 2 at 2.61 Å) and 6 Mg at 3.01 Å [icosahedron]"}, "lowest_mixture_of_other_formulas": [{"formula": "Mg4Zn7", "space_group": "C2/m", "share_of_atoms": 0.856, "formation_energy_eV_per_atom": -0.154}, {"formula": "Mg2Zn11", "space_group": "Pm-3", "share_of_atoms": 0.144, "formation_energy_eV_per_atom": -0.084, "structure_is_from": "the Materials Project"}], "energy_above_that_mixture_meV_per_atom": -21}, "measured": ["The measured enthalpy of formation is −0.113 eV per atom, at 298 K, by tin solution calorimetry, taken here to be of the form with space group P6_3/mmc (quoted by Cheng et al., 2023).", "The measured bulk modulus is 60.2 GPa, from the elastic constants, on a single crystal (quoted by Xie et al., arXiv:2303.07325, 2023).", "The measured isotropic shear modulus is 32.6 GPa, from the elastic constants, on a single crystal (quoted by Xie et al., arXiv:2303.07325, 2023).", "The measured isotropic Poisson's ratio is 0.27, from the elastic constants, on a single crystal (quoted by Xie et al., arXiv:2303.07325, 2023).", "The measured melting point is about 860 K (quoted by Li et al., Materials, 2025).", "The measured elastic constants are C₁₁ = 107.3 GPa, C₁₂ = 45.5 GPa, C₁₃ = 27.4 GPa, C₃₃ = 126.4 GPa, C₄₄ = 27.7 GPa and C₆₆ = 30.9 GPa, on a single crystal (quoted by Xie et al., arXiv:2303.07325, 2023).", "A measured enthalpy of formation is usually for about 298 K, and from the elements in their standard states. It includes zero-point motion and the heat that the compound and its elements take up from 0 K, which a calculated formation energy leaves out.", "Measured: band gap 0 eV (metallic, no gap).", "Measured on MgZn2 (η', distorted Ni2In (B8_2) type, P21/m): density 4.34 g/cm³ (density from lattice constants, precipitate in Al-Zn-Mg alloy, electron diffraction).", "Measured: formation enthalpy -32.7 kJ/mol (298 K, tin solution calorimetry).", "Measured: formation enthalpy -32.7 kJ/mol (MgZn2 type (C14), 298 K).", "Measured: volume 16.23 Å³/atom (diffraction)."], "structure": {"cell": {"a": 5.131, "c": 8.426}, "sites": [["Mg", "4f", "1/3", "2/3", 0.0625], ["Zn", "2a", 0, 0, 0], ["Zn", "6h", 0.8306, 0.6612, 0.25]], "relaxed_in": "r²SCAN", "before_relaxation": {"source": "a calculated one from the Materials Project", "space_group": "P6_3/mmc", "cell": {"a": 5.157, "c": 8.373}, "sites": [["Mg", "4f", "1/3", "2/3", 0.0622], ["Zn", "2a", 0, 0, 0], ["Zn", "6h", 0.8302, 0.6604, 0.25]]}}, "notes_on_the_results": {"notes": ["Another structure of this formula, one from the Materials Project in space group Fd-3m, lies 10 meV per atom above the crystal.", "The relaxed crystal is itself among the listed phases, one from the Materials Project, and the Materials Project or the COD lists a sample in its space group.", "No lower state came from starting with parallel spins.", "Its electrons could fill whole bands, but these overlap the next by at least 1.84 eV."]}, "run_times": {"relaxation_and_ground_state": ["r²SCAN single point, 5 runs (12 atoms): from 4 s (245 k-points, light settings) to 15 s (245 k-points, spin-polarised, light settings) on 4 vCPUs (AMD EPYC), summing to 47 s.", "r²SCAN relaxation, 2 runs (12 atoms): 16 s (320 k-points, 6 steps) and 18 s (600 k-points, 4 steps) on 16 vCPUs (AMD EPYC).", "r²SCAN single point with band energies (12 atoms, 320 k-points, bands at 125 k-points): 9 s on 16 vCPUs (AMD EPYC).", "Together these used 15 vCPU-minutes."]}}